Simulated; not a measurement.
{"formula": "VOF2", "space_group": "P1", "property": "surface energy and band edges", "of": {"face": "(1 -1 0)", "terminations": ["F (out of V2F2), with F at 0.30 Å, O at 0.41 Å, VO at 1.34 Å and V at 1.66 Å beneath it as cut", "F, with F at 0.28 Å, F at 0.41 Å, V2F (out of V2F2) at 1.41 Å and OF at 1.90 Å beneath it as cut"]}, "method": {"name": "r²SCAN+U (U = 1 eV on V) on a slab", "program": "dft"}, "notes": ["The cut isn't flat, but goes round some atoms.", "The cut breaks 8.9 V–F (1.97 to 2.08 Å) and 3.0 V–O (1.65 to 1.96 Å) bonds per nm², for the two new faces together.", "The slab's two sides differ, so its energy and stress are their means, and any pair of numbers is in the order of the terminations.", "In the slab, the orbitals that have a U started from the crystal's own filling. The free atoms were slightly shaken. The outer ions' other fillings weren't searched, and one may lie lower.", "The slab is bare and stoichiometric. A learned potential (PET-OMat) chose its cut and starting positions, from which r²SCAN+U relaxed it, with its middle held.", "The remaining notes are on the crystal's structure and ground state.", "In our tests on five chlorides and bromides, the gap in r²SCAN with a U was up to 1.5 eV too narrow. We have tested no fluoride, whose gap may be several eV too narrow.", "r²SCAN+U can choose the wrong magnetic order, or give one to a crystal that really has none."], "caution": "Some of these results are doubtful; see the notes after them.", "values": {"mean_surface_energy_J_per_m2": null, "ionisation_energy_eV": null, "electron_affinity_eV": null}, "structure": {"cell": {"a": 5.136, "b": 5.128, "c": 13.11, "alpha": 90.09, "beta": 90.34, "gamma": 119.9}, "sites": [["V", "1a", 0, 0, 0], ["V", "1a", 0.0142, -0.0019, 0.4939], ["V", "1a", 0.3268, 0.7071, 0.3278], ["V", "1a", 0.3669, 0.6686, 0.8375], ["V", "1a", 0.628, 0.327, 0.1631], ["V", "1a", 0.7344, 0.3616, 0.6661], ["O", "1a", -0.0092, 0.5724, 0.7501], ["O", "1a", 0.0774, 0.7757, 0.4196], ["O", "1a", 0.3488, 0.2581, 0.0862], ["O", "1a", 0.411, -0.0044, 0.2524], ["O", "1a", 0.6521, 0.7494, 0.914], ["O", "1a", 0.9156, 0.2686, 0.5856], ["F", "1a", 0.0665, 0.3317, 0.9157], ["F", "1a", 0.2543, 0.9297, 0.9134], ["F", "1a", 0.2509, 0.3582, 0.4174], ["F", "1a", 0.3376, 0.106, 0.5858], ["F", "1a", 0.4108, 0.4056, 0.7472], ["F", "1a", 0.5805, -0.0019, 0.7422], ["F", "1a", 0.5965, 0.5976, 0.2565], ["F", "1a", 0.6553, 0.9356, 0.4223], ["F", "1a", 0.7469, 0.0758, 0.0867], ["F", "1a", 0.7469, 0.6807, 0.5886], ["F", "1a", 0.9349, 0.6725, 0.0865], ["F", "1a", 0.9933, 0.4112, 0.2503]], "relaxed_in": "r²SCAN+U (U = 1 eV on V)", "starting_structure": "a calculated one from the Materials Project", "slab": {"atoms": 72, "thickness_A": 13.3, "surface_cell": {"a": 5.14, "b": 13.11, "gamma": 90.4}}}, "ground_state": {"method": "r²SCAN+U", "program": "dft", "energy_above_hull_meV_per_atom": 26, "magnetic_order": "ferromagnetic", "kind_of_order_is_decided_in_this_method": false}, "notes_on_the_results": {"notes": ["The slab, or the cell that it's set against, may not have kept the crystal's state of spins and orbitals, since the slab has under a quarter of that cell's gap. So its figures are unreliable, and none is given as a value.", "The remaining notes are on the crystal's structure and ground state.", "The crystal lies 26 meV per atom above another structure of this formula, one from our own calculations in space group Cc.", "The magnetic order is undecided, since the lowest states are too close to rank with confidence."], "on_the_method": {"known_error": "None applies, since it gives no value."}}, "run_times": {"this_property": ["The learned potential PET-OMat, first guess at the structure, which DFT may not use (24 atoms): 13 s on 4 vCPUs (AMD EPYC).", "The learned potential PET-OMat, screening and relaxations of candidate slabs, 3 runs (at most 96 atoms): from 1.8 min (1 face) to 13 min (16 faces) on 16 vCPUs, summing to 21 min.", "r²SCAN+U single point, 21 runs (spin-polarised): from 22 s (24 atoms, 48 k-points) to 14 min (120 atoms, 8 k-points, cell with vacuum) on 16 vCPUs, summing to 96 min.", "r²SCAN+U single point, 5 runs (120 atoms, spin-polarised, cell with vacuum): from 6.1 min (8 k-points) to 74 min (55 k-points) on 32 vCPUs, summing to 2.7 h.", "r²SCAN+U relaxation in a fixed cell, 12 runs (spin-polarised): from 30 s (24 atoms, 48 k-points, 7 steps) to 24 min (72 atoms, 24 k-points, cell with vacuum, 8 steps) on 16 vCPUs, summing to 2.0 h.", "r²SCAN+U single point with band energies, 3 runs (spin-polarised): from 19 s (24 atoms, 24 k-points, bands at 1 k-point) to 16 min (120 atoms, 18 k-points, bands at 22 k-points, cell with vacuum) on 16 vCPUs (Intel Xeon), summing to 29 min.", "HSE06 single point with band energies (24 atoms, 24 k-points, bands at 2 k-points, spin-polarised): 1.9 min on 16 vCPUs (Intel Xeon).", "HSE06 single point, 2 runs (72 atoms, 8 k-points, spin-polarised, cell with vacuum): 5.0 to 5.1 h each on 32 vCPUs (Intel Xeon).", "Together these used 478 vCPU-hours.", "These runs were for 5 cuts of its faces together."]}}